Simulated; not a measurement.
{"formula": "Sc8CoAg2", "space_group": "C2/m", "property": "Bader charges", "method": {"name": "r²SCAN, with Bader's analysis of the density", "program": "our DFT code", "known_error": "In our tests on over 100 crystals, our DFT code's and VASP's mean charges of an element differed by 0.01 e in the median, and by about 0.3 e at most, in perchlorates, where our DFT code's match a calculation with all the electrons."}, "notes": ["Sites are numbered by element in the order of the structure's list, and are given only where an element's atoms differ by 0.05 e or more.", "A Bader charge is not an oxidation state: in a salt it's usually smaller, and in an alloy it also counts how the atoms share the space.", "Our own script averages the atoms' charges, and gives any maximum of the density on a bond between two like atoms of a non-metal or metalloid to those atoms.", "Electrons between the atoms, as in an electride, count as an atom's unless the density has a maximum there.", "The remaining notes are on the crystal's structure and ground state.", "r²SCAN puts the magnetic metals Cr, Fe and Co too low in energy beside many of their compounds, so one that has been made can seem unstable, most of all where that element is among its competing phases.", "r²SCAN can give a metal moments that are too large, or that the real one lacks, and can choose the wrong order."], "caution": "The crystal's structure or ground state is in some doubt; see the notes after the results.", "values": {"mean_charges_e": {"Sc": 1.21, "Co": -3.63, "Ag": -3.01}, "charges_of_unlike_sites_e": {"Sc1": 1.11, "Sc2": 1.3, "Sc3": 1.23, "Sc4": 1.19}, "mean_basin_volumes_Å3": {"Sc": 14.7, "Co": 38.9, "Ag": 38.6}}, "structure": {"cell": {"a": 15.973, "b": 4.872, "c": 6.363, "beta": 109.09}, "sites": [["Sc", "4i", 0.0934, 0, 0.4301], ["Sc", "4i", 0.1585, 0, 0.9606], ["Sc", "4i", 0.3037, 0, 0.7091], ["Sc", "4i", 0.4748, 0, 0.2078], ["Co", "2a", 0, 0, 0], ["Ag", "4i", 0.3174, 0, 0.2961]], "relaxed_in": "r²SCAN", "starting_structure": "a calculated one from the Alexandria database"}, "ground_state": {"method": "r²SCAN", "program": "our DFT code", "energy_above_hull_meV_per_atom": 17, "magnetic_order": "ferromagnetic", "kind_of_order_is_decided_in_this_method": false}, "notes_on_the_results": {"notes": ["The remaining notes are on the crystal's structure and ground state.", "The magnetic order is undecided, since the lowest states are too close to rank with confidence."]}, "run_times": {"this_property": ["Our DFT code, r²SCAN single point with Bader charges (11 atoms, 480 k-points, spin-polarised): 3.1 min on 16 vCPUs (Intel Xeon)."]}}